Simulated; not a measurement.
{"formula": "Y4RuAu", "space_group": "C2/c", "property": "optical response and colour of a metal", "method": {"name": "r²SCAN", "program": "dft", "known_error": "In our tests on 21 metals, its reflectance near 633 nm missed the measured one by 4 percentage points in the median, but by 19 to 28 in copper, TiN and AuAl₂, and in an earlier test by 38 in VN."}, "notes": ["The spectrum is that of independent particles, without local fields or spin–orbit coupling. The free electrons' damping isn't calculated, but taken as 0.1 eV. The transitions between bands are smeared by 0.1 eV, and their lifetimes, which would smooth peaks and dips, are left out.", "A reflectance is a flat surface's at normal incidence, and the colour is that of its mirror reflection in daylight. They and ε are means over polarisations. The film is free-standing and has that mean ε, and the sunlight is AM1.5G. The sphere is far smaller than the wavelength, and a value for a range is a mean over photon energy.", "The lowest plasmon is taken as the first energy at which ε₁ rises through zero with an ε₂ under 2, or under 5 if that zero is sharp. The strongest peak of energy loss can lie far higher. Over 8 eV ε₁ often grazes zero, so the plasmon can be many eV wide, and another zero could have counted. Its energy hasn't been tested against measurement."], "structure": {"cell": {"a": 8.384, "b": 12.258, "c": 6.303, "beta": 104.35}, "sites": [["Y", "8f", 0.101, 0.1712, 0.0328], ["Y", "8f", 0.1999, 0.4224, 0.4285], ["Ru", "4e", 0, 0.0022, 0.25], ["Au", "4e", 0, 0.6293, 0.25]], "relaxed_in": "r²SCAN", "starting_structure": "a calculated one from the Alexandria database"}, "values": {"unscreened_plasma_energy_of_free_electrons_eV": 2.16, "least_unscreened_plasma_energy_over_polarisations_eV": 2.01, "polarisation_of_plasmon_and_onset": "in the direction in which the crystal conducts best", "lowest_plasmon_eV": 11.78, "interband_onset_eV": null, "reflectance_percent": {"450 nm": 45, "550 nm": 48, "633 nm": 49, "650 nm": 50}, "permittivity_at_633_nm": {"ε1": -0.89, "ε2": 14}, "interband_ε2": {"0.5 eV": 69, "0.75 eV": 47, "1 eV": 31, "1.25 eV": 25, "1.5 eV": 21, "2 eV": 14, "3 eV": 12, "5 eV": 6.6}, "plasmonic_quality_−ε1/ε2_at_633_nm": 0.06, "colour_CIELAB": {"L*": 74, "a*": 0, "b*": 3, "C*": 3}, "sunlight_absorbed_by_an_opaque_piece_percent": 45, "daylight_through_a_10_nm_film_percent": 32, "width_of_hyperbolic_range_eV": 0.0, "absorption_of_a_small_sphere_in_water_um2_per_um3": {"400 to 700 nm": 19, "700 to 1350 nm": 6.5}, "mean_interband_ε2_from_800_to_2500_nm": 36}, "ground_state": {"method": "r²SCAN", "program": "dft", "energy_above_hull_meV_per_atom": 18, "magnetic_order": "none"}, "notes_on_the_results": {"notes": ["The free electrons' plasma energy is 2.16 eV (2.3 along b, 2.1 along a and 2.0 perpendicular to the ab plane). The plasmon is given for light polarised in the direction in which the crystal conducts best. That polarisation's ε₁ first rises through zero at 2.06 eV, but with an ε₂ of 13 that is too damped to count as a plasmon. The lowest zero that is sharp, or has little loss, is the plasmon at 11.78 eV.", "For light polarised in the direction in which the crystal conducts best, the ε₂ of the transitions between bands is already over 1 at 0.3 eV, the lowest energy that is looked at, so no onset is given. A clear window, in which it stays under 1 just above the plasmon, is looked for only where the plasmon lies under 5 eV.", "At 633 nm, by axis, ε is −3.0 + 16i nearly perpendicular to the ab plane, −1.2 + 14i along b and 1.6 + 12i at 8° from a. Depending on the polarisation, the reflectance runs from 43 to 54%, a contrast of 11 points.", "The absorption of a small sphere of it in water has no strong, clear peak between 0.5 and 5 eV, but rises to 73 μm² per μm³ by 5 eV. The sphere's plasmon needs ε₁ near −3.5 and a small ε₂.", "From 1.87 eV to 3.25 eV, ε₁ is negative for one polarisation and positive for another, and that is the widest of several such stretches. But to count as hyperbolic it has to be larger in size than ε₂ in both, and no such range is 0.05 eV wide. Within that stretch it comes nearest at 2.02 eV, where ε is −3.0 + 15i nearly perpendicular to the ab plane and 2.5 + 12i at 5° from a."]}, "run_times": {"this_property": ["r²SCAN single point with independent-particle optics (12 atoms, 216 k-points, 217 bands, k·p interpolation between the k-points): 98 s on 16 vCPUs (AMD EPYC)."]}}